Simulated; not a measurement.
{"material": "amorphous SiO₂/largely crystalline HfO₂ with an oxide layer of 75% In and 25% Ti", "family": "dipole layers between amorphous silica and largely crystalline hafnia", "design": {"dopant": "In", "codopant": "Ti", "share": 25}, "added_cations_1e14_per_cm2": {"In": 5.44, "Ti": 1.81}, "method": "Learned potentials made this structure. NEP89 quenched the two films, and PET-MAD relaxed them, and then, with every mass set to 25 u, melted the middle of the stack at 5000 K, held it at 3200 K for 4.5 ps, cooled it to 1400 K in 9 ps and then to 100 K, and relaxed it. r²SCAN at 500 eV (PAW, Γ point, dipole correction) then relaxed it for up to 12 steps, towards 0.12 eV/Å. Atoms tagged 0 stayed where the potentials put them, and those tagged 2 moved as one body. The undoped stacks' and crystalline oxides' values were calculated beforehand in the DFT code, with the same PAW files. A threshold shift is the vacuum step of a blank, which is the same stack with a layer of HfO₂, less this stack's.", "check_against_measurements": "This method missed its check: for six elements, differences between mean shifts were 0.32 V off, where 0.25 was allowed and predicting no change gives 0.44. That supports a large change's direction, and not its size. The other quantities are unchecked. No measured shift was compared for In. Measured with Ti alone, in other stacks: about +0.25 V for 1 nm of its oxide (Maeng et al., Applied Physics Letters 96, 082905, 2010).", "limits": "There is no silicon channel, gate metal or fixed charge, and the layer was put at the interface by hand. The potentials have no explicit long-range electrostatics. PET-MAD's energies favour large dipoles more than r²SCAN's do, so it probably exaggerates differences between layers. The slab's free faces can set its gap. The melt's height is fixed by an assumed volume for each oxide, which the added thickness mostly repeats.", "note": "This is one small glass. Its step scatters from glass to glass by 0.6 to 1.2 V, depending on the layer, so only the mean of many is a prediction. A state's shares are as the DFT code divides it among the atoms, and another division would give other shares.", "zero_of_the_shifts": "The blank only adds HfO₂ to HfO₂, which should shift nothing, yet its vacuum step lies 0.26 ± 0.05 V from that of the stack with no layer, for an unknown cause. So the zero of these shifts is unsure by about that much, and those from the blank were mostly more negative than the measured ones. This layer's mean shift is negative from the blank and positive from the stack with no layer, so the calculation doesn't show which way it moves a threshold.", "threshold_shift_of_all_cells_V": {"mean": -0.043, "standard_error": 0.065, "cells": 127, "mean_from_the_stack_with_no_layer": 0.22}, "r2SCAN": {"vacuum_step_hafnia_less_silica_eV": -1.109, "slab_gap_eV": 2.696, "highest_filled_state_shares": {"Si": 0.0, "O": 0.95, "Hf": 0.04, "In": 0.01, "Ti": 0.0}, "lowest_empty_state_shares": {"Si": 0.02, "O": 0.5, "Hf": 0.06, "In": 0.41, "Ti": 0.01}, "threshold_shift_V": -0.418, "largest_force_left_eV_per_angstrom": 1.335, "dopants": {"In": {"effective_coordination_number": 4.84, "oxygen_bond_angstrom": 2.138, "share_of_its_oxygens_on_Si": 0.36, "share_of_its_oxygens_on_Hf": 0.64}, "Ti": {"effective_coordination_number": 3.97, "oxygen_bond_angstrom": 1.818, "share_of_its_oxygens_on_Si": 0.5, "share_of_its_oxygens_on_Hf": 0.38}}, "Si_O_Si_bridges": 41, "oxygens_on_one_Si": 14, "O_O_bonds": 0}, "structure_from_the_learned_potentials": {"cell_angstrom": [10.5, 10.5, 29.0], "elements": "Si Si O O Si O Si O Si Si O O O O O O Si O O Si O O Si O O O O O Si O O O O Si O O Si Si O O Si O Si Si O O Si Si O O O O O O Si O O O O O O O Si O O Si O Si Si O O Si O O O Hf Hf O Hf Hf O Hf Hf O O O O O O Hf O O O O O O O O O Hf Hf O O O Hf Hf O O O Hf O O O O Hf O Hf O O Hf Hf O Hf Hf Hf Hf O O O O O Hf O Hf O O O O O Hf O O O Hf In O Ti In O O Ti O O O O O In O In O In In O O O", "tags": "101011110001111000100001101100000001100111100011101010011100011000010001112212221112122122111221222121121112122221211122121121211122221121211122111111111111111111111", "positions_angstrom": [[8.223, 4.169, 15.504], [3.743, 7.962, 6.194], [8.751, 7.956, 13.487], [6.683, 7.696, 8.089], [10.174, 4.922, 10.893], [1.248, 7.894, 9.491], [6.062, 9.538, 12.023], [2.709, 5.618, 9.262], [7.82, 4.75, 7.247], [2.595, 2.684, 7.524], [5.491, 1.182, 6.36], [2.272, 10.18, 12.358], [3.888, 6.358, 12.04], [4.89, 10.278, 12.877], [5.811, 9.798, 10.443], [7.615, 5.301, 8.766], [2.109, 6.927, 8.504], [10.08, 1.79, 8.36], [6.133, 6.664, 10.505], [6.416, 6.373, 8.974], [4.412, 10.348, 8.322], [3.906, 3.559, 7.843], [4.159, 0.345, 6.786], [8.261, 8.013, 17.093], [4.289, 1.405, 10.523], [9.396, 4.462, 7.084], [3.529, 3.026, 12.514], [3.214, 0.263, 14.758], [6.806, 7.455, 6.477], [1.114, 6.364, 7.372], [6.284, 1.548, 8.857], [2.072, 2.208, 8.96], [2.573, 7.153, 5.342], [4.028, 4.717, 8.964], [5.128, 5.672, 8.311], [0.21, 3.61, 10.106], [10.107, 7.728, 9.573], [6.64, 1.864, 7.291], [7.368, 5.939, 6.222], [0.938, 1.796, 13.272], [0.87, 0.552, 12.276], [0.726, 5.351, 12.023], [8.986, 9.068, 12.319], [9.496, 8.738, 6.549], [3.752, 9.564, 5.894], [1.523, 3.654, 6.85], [3.417, 9.809, 13.434], [0.58, 2.142, 9.584], [4.464, 4.065, 10.365], [0.493, 5.216, 5.154], [8.73, 4.502, 11.52], [6.892, 3.44, 7.014], [7.781, 3.564, 14.082], [9.544, 8.254, 8.11], [1.056, 6.641, 5.78], [9.915, 6.145, 9.845], [9.377, 8.499, 10.823], [0.566, 1.013, 10.739], [3.296, 7.754, 7.758], [2.926, 1.389, 6.633], [8.011, 1.134, 6.894], [10.175, 10.063, 12.761], [4.612, 2.76, 11.332], [10.473, 7.84, 5.597], [5.292, 7.533, 5.862], [9.605, 1.288, 6.866], [10.063, 10.273, 6.484], [5.221, 0.513, 9.547], [0.107, 3.94, 6.146], [7.954, 8.522, 6.007], [10.096, 2.412, 5.758], [5.458, 6.583, 11.98], [3.455, 2.582, 19.797], [6.016, 9.528, 20.087], [2.092, 4.134, 22.029], [8.812, 0.633, 23.411], [7.218, 2.42, 18.51], [4.81, 7.638, 21.835], [3.565, 0.635, 23.42], [6.226, 2.384, 22.31], [2.826, 4.049, 17.501], [1.986, 9.516, 18.405], [1.894, 2.394, 18.483], [10.062, 4.137, 21.825], [0.237, 3.769, 18.049], [10.061, 0.636, 21.828], [4.861, 2.388, 23.787], [8.762, 9.251, 19.534], [4.811, 0.639, 21.832], [0.978, 5.885, 22.31], [0.779, 2.293, 20.173], [1.536, 6.52, 15.957], [7.952, 4.251, 18.608], [10.06, 7.636, 21.825], [2.091, 7.637, 22.03], [3.485, 9.31, 19.741], [10.109, 2.388, 23.785], [7.669, 9.386, 23.834], [7.668, 5.881, 23.839], [7.169, 9.419, 18.17], [6.226, 9.385, 22.312], [9.819, 4.412, 15.491], [4.499, 5.823, 15.912], [2.418, 2.385, 23.846], [10.21, 7.635, 19.692], [9.772, 0.557, 19.734], [3.529, 6.039, 19.409], [2.419, 9.386, 23.845], [5.486, 3.888, 17.973], [3.563, 7.635, 23.422], [7.34, 0.635, 22.019], [4.811, 4.142, 21.835], [2.091, 0.635, 22.032], [3.196, 0.801, 18.045], [0.978, 2.385, 22.314], [5.981, 2.313, 20.158], [3.248, 7.351, 15.726], [8.823, 6.271, 19.428], [10.11, 9.381, 23.785], [8.815, 7.631, 23.412], [9.691, 4.335, 19.721], [7.668, 2.382, 23.834], [4.584, 0.699, 19.715], [4.704, 7.594, 19.763], [0.977, 9.384, 22.313], [1.125, 4.623, 16.206], [7.341, 4.135, 22.02], [0.632, 5.824, 20.231], [8.016, 2.81, 16.46], [0.6, 0.645, 18.132], [7.338, 7.633, 22.027], [3.563, 4.135, 23.421], [10.11, 5.882, 23.782], [8.814, 4.132, 23.41], [0.781, 9.522, 20.211], [8.735, 2.328, 19.883], [4.86, 5.886, 23.796], [7.413, 5.504, 15.939], [2.418, 5.886, 23.841], [4.52, 4.374, 19.751], [2.394, 4.322, 14.641], [3.361, 8.87, 16.972], [4.862, 9.388, 23.791], [6.224, 5.883, 22.318], [4.616, 0.279, 16.322], [8.459, 0.735, 17.93], [4.382, 4.087, 16.5], [2.587, 2.233, 14.396], [5.944, 7.683, 18.217], [6.346, 9.539, 16.066], [7.281, 4.026, 12.445], [5.843, 0.703, 18.069], [6.149, 2.729, 11.828], [1.271, 2.346, 16.205], [5.945, 5.844, 20.219], [6.236, 5.438, 12.813], [7.631, 8.105, 15.147], [7.6, 9.964, 12.295], [7.357, 6.147, 17.953], [3.358, 8.302, 14.01], [2.584, 4.929, 12.585], [9.856, 1.872, 16.694], [0.854, 7.961, 18.134], [4.444, 2.459, 15.69], [5.916, 8.019, 12.593]]}, "structure_after_r2SCAN": {"cell_angstrom": [10.5, 10.5, 29.0], "elements": "Si Si O O Si O Si O Si Si O O O O O O Si O O Si O O Si O O O O O Si O O O O Si O O Si Si O O Si O Si Si O O Si Si O O O O O O Si O O O O O O O Si O O Si O Si Si O O Si O O O Hf Hf O Hf Hf O Hf Hf O O O O O O Hf O O O O O O O O O Hf Hf O O O Hf Hf O O O Hf O O O O Hf O Hf O O Hf Hf O Hf Hf Hf Hf O O O O O Hf O Hf O O O O O Hf O O O Hf In O Ti In O O Ti O O O O O In O In O In In O O O", "tags": "101011110001111000100001101100000001100111100011101010011100011000010001112212221112122122111221222121121112122221211122121121211122221121211122111111111111111111111", "positions_angstrom": [[8.871, 4.825, 15.29], [3.743, 7.962, 6.194], [8.898, 8.073, 13.319], [6.683, 7.696, 8.089], [10.076, 4.989, 10.799], [1.275, 7.902, 9.493], [6.167, 9.694, 11.989], [2.701, 5.608, 9.279], [7.82, 4.75, 7.247], [2.595, 2.684, 7.524], [5.491, 1.182, 6.36], [2.349, 10.738, 12.49], [3.904, 6.664, 11.814], [5.065, 10.58, 12.788], [5.856, 9.833, 10.408], [7.615, 5.301, 8.766], [2.109, 6.927, 8.504], [10.08, 1.79, 8.36], [6.239, 6.763, 10.49], [6.416, 6.373, 8.974], [4.412, 10.348, 8.322], [3.906, 3.559, 7.843], [4.159, 0.345, 6.786], [8.968, 8.56, 16.992], [4.329, 1.461, 10.5], [9.396, 4.462, 7.084], [3.347, 3.13, 12.294], [3.582, 0.739, 14.748], [6.806, 7.455, 6.477], [1.114, 6.364, 7.372], [6.284, 1.548, 8.857], [2.072, 2.208, 8.96], [2.573, 7.153, 5.342], [4.028, 4.717, 8.964], [5.128, 5.672, 8.311], [0.139, 3.831, 9.805], [10.13, 7.841, 9.573], [6.64, 1.864, 7.291], [7.368, 5.939, 6.222], [0.835, 1.832, 13.936], [0.849, 0.898, 12.543], [0.646, 5.268, 11.955], [9.096, 9.259, 12.251], [9.496, 8.738, 6.549], [3.752, 9.564, 5.894], [1.523, 3.654, 6.85], [3.592, 10.266, 13.427], [0.561, 2.298, 9.581], [4.572, 4.118, 10.344], [0.493, 5.216, 5.154], [8.623, 4.489, 11.36], [6.892, 3.44, 7.014], [8.062, 4.159, 14.041], [9.544, 8.254, 8.11], [1.056, 6.641, 5.78], [9.784, 6.317, 9.919], [9.533, 8.791, 10.749], [0.555, 1.566, 11.064], [3.296, 7.754, 7.758], [2.926, 1.389, 6.633], [8.011, 1.134, 6.894], [10.231, 10.275, 12.804], [4.622, 2.814, 11.324], [10.473, 7.84, 5.597], [5.292, 7.533, 5.862], [9.605, 1.288, 6.866], [10.063, 10.273, 6.484], [5.224, 0.529, 9.534], [0.107, 3.94, 6.146], [7.954, 8.522, 6.007], [10.096, 2.412, 5.758], [5.484, 6.786, 11.916], [4.178, 3.237, 19.464], [6.767, 10.197, 19.767], [2.867, 4.821, 21.704], [9.586, 1.32, 23.086], [8.037, 3.033, 18.141], [5.585, 8.326, 21.511], [4.34, 1.322, 23.096], [7.001, 3.072, 21.985], [3.583, 4.614, 17.12], [2.726, 10.187, 18.115], [2.56, 3.059, 18.145], [10.837, 4.824, 21.5], [1.09, 4.659, 17.855], [10.836, 1.323, 21.504], [5.636, 3.076, 23.462], [9.488, 9.936, 19.297], [5.586, 1.326, 21.508], [1.753, 6.572, 21.986], [1.508, 2.955, 19.849], [2.175, 7.076, 15.897], [8.729, 4.873, 18.331], [10.835, 8.324, 21.501], [2.866, 8.324, 21.706], [4.219, 10.014, 19.487], [10.884, 3.075, 23.46], [8.444, 10.073, 23.51], [8.443, 6.568, 23.515], [7.89, 10.048, 17.917], [7.001, 10.072, 21.988], [10.401, 5.232, 15.024], [5.167, 6.346, 15.532], [3.193, 3.073, 23.521], [10.924, 8.306, 19.37], [10.541, 1.193, 19.396], [4.282, 6.644, 19.094], [3.194, 10.073, 23.52], [6.248, 4.483, 17.615], [4.338, 8.323, 23.098], [8.115, 1.322, 21.694], [5.586, 4.83, 21.51], [2.866, 1.323, 21.708], [3.931, 1.454, 17.718], [1.753, 3.072, 21.989], [6.732, 3.019, 19.817], [3.872, 7.844, 15.597], [9.543, 6.902, 19.282], [10.885, 10.069, 23.46], [9.59, 8.319, 23.087], [10.462, 5.022, 19.444], [8.442, 3.07, 23.509], [5.33, 1.399, 19.394], [5.345, 8.269, 19.45], [1.752, 10.072, 21.989], [1.634, 5.228, 15.95], [8.116, 4.822, 21.695], [1.404, 6.552, 19.925], [8.951, 3.434, 16.211], [1.328, 1.255, 17.777], [8.112, 8.32, 21.702], [4.338, 4.822, 23.097], [10.884, 6.57, 23.457], [9.589, 4.82, 23.085], [1.545, 10.182, 19.9], [9.474, 2.894, 19.526], [5.635, 6.573, 23.472], [8.047, 6.143, 15.825], [3.192, 6.573, 23.517], [5.288, 4.966, 19.418], [2.805, 4.806, 14.329], [4.133, 9.387, 16.797], [5.637, 10.075, 23.466], [6.998, 6.57, 21.993], [5.334, 0.849, 16.022], [9.217, 1.252, 17.479], [5.105, 4.618, 16.155], [2.984, 2.697, 14.338], [6.581, 8.338, 17.917], [7.028, 10.063, 15.802], [7.247, 4.197, 12.47], [6.595, 1.365, 17.749], [6.074, 2.819, 12.034], [1.812, 3.031, 16.055], [6.713, 6.504, 19.861], [6.128, 5.571, 12.761], [8.087, 8.259, 15.152], [7.703, 10.131, 12.208], [7.952, 6.742, 17.955], [3.515, 8.741, 13.886], [2.605, 5.225, 12.296], [10.524, 1.951, 15.887], [1.528, 8.698, 17.796], [5.065, 2.969, 15.319], [5.977, 8.192, 12.564]]}, "run_times": ["melt and quench of 2 cells with the learned potential PET-MAD, 64 runs (165 atoms): 2,012 to 5,506 s each on 4 vCPUs (AMD EPYC, Intel Xeon).", "r²SCAN relaxation, 127 runs (165 atoms): 102 to 1,129 s each on 16 vCPUs (AMD EPYC, Intel Xeon).", "HSE06 single point, 4 runs (165 atoms): 474 to 1,427 s each on 16 vCPUs (AMD EPYC, Intel Xeon)."]}